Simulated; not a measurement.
{"formula": "CdPuF5", "space_group": "C2/c", "property": "refractive index and optical absorption", "method": {"name": "r²SCAN by independent particles, moved to HSE06's gap, without excitons, local fields, phonons or spin–orbit coupling", "program": "dft", "known_error": "We have no test on magnets, and in our tests on 54 other crystals with direct gaps over 1.2 eV, it missed the refractive index measured below the gap by 3% on average."}, "notes": ["Spin–orbit coupling, which is left out, splits a partly filled f shell, and may change the gap and this spectrum markedly.", "The onsets share the error of HSE06's gap. We have no test on such magnets, and in our tests on four magnetic dioxides of actinides HSE06 missed the measured gap by 0.3 eV on average.", "Coordinates of k are in the reciprocal axes of the conventional cell.", "The remaining notes are on the crystal's structure and ground state.", "A partly filled 5f shell has several states in r²SCAN, and a calculation can end in one that is up to 0.1 eV per atom above the lowest, with another gap and another ranking of the magnetic orders.", "r²SCAN puts the filled 5f levels of plutonium too high and the empty ones too low, so the real gap may be much wider than r²SCAN's, as it was by 1.5 to 2 eV in our tests of three dioxides.", "With spin–orbit coupling a gap in r²SCAN is usually too narrow, so it needn't be nearer the real one than the gap without.", "r²SCAN can choose the wrong magnetic order, or give one to a crystal that really has none."], "caution": "Some of these results are doubtful; see the notes after them.", "values": {"refractive_index_at_long_wavelengths": 1.5, "electronic_permittivity": 2.26, "refractive_index_at_589_nm": 1.52, "refractive_index_at_589_nm_by_polarisation": {"along b": 1.51, "at 3° from c": 1.52, "nearly perpendicular to the bc plane": 1.53}, "birefringence_at_long_wavelengths": 0.024, "birefringence_at_589_nm": 0.025, "abbe_number": 47, "onset_of_direct_absorption_at_1_per_μm_eV": 3.38, "onset_above_band_gap_eV": 0.26, "onset_of_direct_absorption_at_10_per_μm_eV": 6.5, "direct_absorption_at_589_nm_per_μm": 0, "efficiency_of_an_ideal_solar_cell_0.5_μm_thick_by_direct_absorption_percent": 1.4}, "structure": {"cell": {"a": 9.637, "b": 7.137, "c": 8.069, "beta": 114.35}, "sites": [["Cd", "4a", 0, 0, 0], ["Pu", "4e", 0, 0.4563, 0.25], ["F", "4e", 0, 0.1231, 0.25], ["F", "8f", 0.0083, 0.319, 0.9701], ["F", "8f", 0.2467, 0.0239, 0.6296]], "relaxed_in": "r²SCAN", "starting_structure": "a calculated one from the Alexandria database"}, "ground_state": {"method": "r²SCAN", "program": "dft", "energy_above_hull_meV_per_atom": 125, "magnetic_order": "ferromagnetic", "kind_of_order_is_decided_in_this_method": false}, "notes_on_the_results": {"notes": ["Every transition is moved up by 1.98 eV, which makes the least direct gap 3.12 eV, as in HSE06. That is also its band gap.", "The transition across r²SCAN's least direct gap, at the zone-boundary point k = (0.5, 0.5, 0), is forbidden or nearly so: its Kane energy 2|p|²/m is under 0.01 eV. No transition at that point up to 3.0 eV higher has a mean Kane energy of 1 eV.", "Some polarisation reaches 1 per μm at 3.20 eV, but from 4.26 to 4.52 eV none does, and only at 4.60 eV do they all. The first polarisation lies perpendicular to the ab plane and the last perpendicular to the bc plane, 64° apart. In between, the strongest absorption falls back to 0.08 per μm, at 3.32 eV.", "Up to 10 eV, the mean ε₂, smoothed by 0.1 eV, has peaks of 1.1 at 7.0 eV and 1.4 at 9.7 eV.", "Sunlight (AM1.5G) offers 1.3 mA/cm² above the band gap of 3.12 eV, of which a film 500 nm thick on a mirror, with no reflection at its front, absorbs 0.6. With only the radiative loss of a perfect absorber with that gap, a film's efficiency would be 1.4%. That is as uncertain as the absorption near the edge.", "The shift exceeds the gap that it corrects, so the strength of the absorption near the edge is uncertain. Where that absorption is strong, the index is uncertain too, even at long wavelengths. In a magnet one shift for all transitions is crude, and those within an ion's own shell, which colour many such crystals, are missing. With Pu, spin–orbit coupling could lower the edge by anything from almost nothing to about 1.2 eV, and no value from this spectrum is corrected for that. If p, d or f levels of Pu form a band edge, spin–orbit coupling mixes them, which can brighten a weak or forbidden transition, though not one that parity forbids, and can shrink the spread between polarisations. r²SCAN misplaces the f levels of Pu, so the transitions from or to them are unreliable.", "A weaker band lies below the main absorption, and the onset at 1 per μm may be either's.", "The remaining notes are on the crystal's structure and ground state.", "The ground state's moments on plutonium are the spins alone, without the orbital moments that spin–orbit coupling brings. The real moments on plutonium, and their order, may be quite different, or they may vanish.", "The magnetic order is undecided, since the lowest states are too close to rank with confidence.", "The gap depends on the order: in r²SCAN and on the same k-points, another state, with opposed spins and no net moment, has a gap that is 0.08 eV wider."]}, "run_times": {"this_property": ["HSE06 single point with band energies, 2 runs (14 atoms, 45 k-points, bands at 6 k-points, spin-polarised): 4.7 to 6.8 min each on 16 vCPUs (Intel Xeon).", "PBEsol+U single point, 2 runs (14 atoms, 12 k-points, spin-polarised): 20 to 27 s each on 4 vCPUs (Intel Xeon).", "PBEsol+U search for the lowest filling of the orbitals (14 atoms, 12 k-points, spin-polarised, light settings): 85 s on 4 vCPUs (Intel Xeon).", "r²SCAN single point with independent-particle optics, 2 runs (14 atoms, 144 k-points, spin-polarised): 21 s (1 k-point for the optics, 44 empty bands) and 3.2 min (75 empty bands, k·p interpolation between the k-points) on 16 vCPUs (AMD EPYC).", "Together these used 4.2 vCPU-hours."]}}